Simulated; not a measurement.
{"formula": "C2H5KN3O4PS", "space_group": "P-1", "property": "vacancy", "of": {"defect": "S vacancy", "charge": 0}, "method": {"name": "r²SCAN+rVV10 supercell, relaxed in a fixed cell", "program": "dft", "known_error": "In 25 pure metals the vacancy's energy was 0.3 eV from the measured one on average and up to 1.1 eV off, and five vacancies other than O's in compounds with a gap were 0.2 to 1.1 eV too low; no alloy or metallic compound was checked, and of magnetic compounds only two oxides, whose O vacancies were 0.3 and 0.9 eV too high."}, "notes": ["It is in a supercell of 102 atoms that repeats every 10.0 Å.", "Only the neutral defect was calculated, though in a crystal with a gap a charged one may cost less.", "The remaining notes are on the crystal's structure and ground state.", "The gap in r²SCAN+rVV10 is typically 20 to 30% too narrow, by our tests."], "caution": "Some of these results are doubtful; see the notes after them.", "values": {"formation_energy_with_its_atom_put_in_its_element_eV": 1.57, "the_same_with_no_atom_moved_eV": 1.9, "element_as": "orthorhombic S₈ (space group Fddd)", "change_of_net_moment_muB": 0.0}, "structure": {"cell": {"a": 5.978, "b": 6.793, "c": 10.458, "alpha": 87.25, "beta": 78, "gamma": 77.06}, "sites": [["K", "2i", 0.0198, 0.1759, 0.1774], ["C", "2i", 0.2878, 0.498, 0.3558], ["C", "2i", 0.3309, 0.7847, 0.4787], ["P", "2i", 0.4289, 0.2651, 0.769], ["O", "2i", 0.19, 0.355, 0.3599], ["O", "2i", 0.259, 0.8829, 0.5814], ["O", "2i", 0.3878, 0.7945, 0.9157], ["O", "2i", 0.4078, 0.8861, 0.1632], ["N", "2i", 0.2163, 0.6408, 0.4538], ["N", "2i", 0.4698, 0.5202, 0.2588], ["N", "2i", 0.4767, 0.1942, 0.6109], ["H", "2i", 0.067, 0.6329, 0.5226], ["H", "2i", 0.3845, 0.8009, 0.0094], ["H", "2i", 0.3932, 0.0842, 0.5918], ["H", "2i", 0.4568, 0.9093, 0.8811], ["H", "2i", 0.4846, 0.5895, 0.8133], ["S", "2i", 0.0966, 0.3173, 0.8498]], "relaxed_in": "r²SCAN+rVV10", "starting_structure": "a calculated one from the Materials Project"}, "ground_state": {"method": "r²SCAN+rVV10", "program": "dft", "energy_above_hull_meV_per_atom": 83, "magnetic_order": "none"}, "notes_on_the_results": {"notes": ["Relaxing moves the nearest atom, P, by 0.31 Å inwards.", "The crystal's gap in r²SCAN+rVV10 is 4.24 eV, and the vacancy leaves 2.0 electrons in it, about 0.4 eV above the valence band.", "A learned potential (PET-OMat) gave DFT its first guess, and found no other low minimum by pushing the atoms around this vacancy. From the undistorted crystal, DFT reached the same energy.", "The crystal lies above a mixture that has elemental S, so S's chemical potential in it may be above the element's, which would raise the energy by as much."]}, "run_times": {"this_property": ["The learned potential PET-OMat, relaxations of a supercell with a vacancy (101 atoms, 1 defect position): 5.8 min on 16 vCPUs (AMD EPYC).", "r²SCAN+rVV10 relaxation in a fixed cell, 3 runs (8 k-points): from 42 s (101 atoms, 8 steps) to 52 s (102 atoms, 9 steps) on 16 vCPUs, summing to 2.3 min.", "r²SCAN+rVV10 single point, 8 runs: from 14 s (34 atoms, 54 k-points) to 1.7 min (101 atoms, 8 k-points, spin-polarised) on 16 vCPUs, summing to 5.2 min.", "Together these used 3.5 vCPU-hours.", "Its runs, timed or not, include those on the perfect crystal, but not any shared ones behind its element's energy."]}}